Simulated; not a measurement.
{"formula": "CoMn2Ti2S8", "space_group": "C2/m", "property": "phonon spectrum", "method": {"name": "harmonic phonons by finite displacements in r²SCAN", "program": "The DFT code for the forces and phonopy 4.13 for the interpolation, with our own scripts for the force constants and sums", "known_error": "In our tests on crystals that r²SCAN makes magnetic metals, the highest optical frequency at Γ, without any longitudinal shift, was typically 4% from the measured one and at worst 19% (12 crystals), but it gave a stable ferromagnet (hcp Co) a large imaginary mode in two programs."}, "notes": ["The force constants are from frozen waves at 6 distinct wavevectors, on a superlattice that is at least 13 Å across. The softest waves were calculated again with more k-points.", "The electrons are smeared by 0.15 eV, which weakens any anomaly that comes from the Fermi surface.", "The sums over the modes are given whether or not the crystal survives to each temperature, and leave out anharmonicity, thermal expansion, the electrons' part and the spins' part.", "The k-points can move a metal's low modes far: in our tests a denser mesh raised one by half in one metal, and made a large imaginary one real in another.", "An instability that the Fermi surface causes between the calculated wavevectors could be missed, as could a weak one to a uniform strain.", "The Debye temperature is that of a Debye spectrum with the same mean frequency, and can lie far from the usual one, which rests on the sound waves.", "The dispersion's lines are in the reciprocal axes of the conventional cell, and run from Γ up to the wave that doubles the primitive cell. A point with * is interpolated, which is least sure for the lowest branches, and can make a real mode imaginary.", "Wavevectors q are in the reciprocal axes of the conventional cell.", "The remaining notes are on the crystal's structure and ground state.", "Without a U, r²SCAN can turn an insulating sulfide or selenide with moments into a metal, as r²SCAN did GaV₄S₈ in our tests, though most such metals had no gap in HSE06 either.", "r²SCAN can give a metal moments that are too large, or that the real one lacks, and can choose the wrong order."], "structure": {"cell": {"a": 11.128, "b": 6.912, "c": 8.027, "beta": 132.24}, "sites": [["Co", "2a", 0, 0, 0], ["Mn", "4h", 0, 0.2607, 0.5], ["Ti", "4i", 0.2623, 0, 0.0162], ["S", "4i", 0.0261, 0, 0.3254], ["S", "4i", 0.4578, 0, 0.6681], ["S", "8j", 0.2067, 0.2447, 0.17]], "relaxed_in": "r²SCAN", "starting_structure": "a calculated one, made by putting other elements into a structure from the Materials Project or the Crystallography Open Database and relaxing it with the learned potential PET-OMat"}, "values": {"has_imaginary_modes": false, "highest_frequency_cm-1": 368, "optical_frequencies_at_gamma_cm-1": [75, 114, 118, 120, 128, 130, 133, 133, 137, 164, 173, 177, 194, 194, 218, 222, 225, 226, 237, 245, 246, 255, 268, 269, 271, 281, 290, 292, 297, 307, 325, 332, 333, 350, 356, 362], "frequencies_at_zone_boundary_cm-1": {"q = (0, 0, 1/2)": [39, 46, 90, 101, 104, 107, 116, 122, 132, 138, 142, 144, 160, 162, 185, 191, 207, 215, 215, 219, 221, 242, 249, 255, 258, 264, 273, 277, 277, 298, 304, 306, 314, 318, 323, 327, 335, 354, 356], "q = (1, 0, 1/2)": [53, 61, 79, 97, 101, 109, 123, 124, 129, 131, 133, 145, 157, 159, 177, 185, 190, 208, 212, 224, 232, 236, 238, 262, 262, 264, 265, 271, 278, 286, 293, 298, 300, 318, 325, 327, 347, 360, 368], "q = (1, 0, 0)": [63, 87, 99, 103, 104, 118, 121, 128, 130, 132, 143, 154, 156, 174, 183, 184, 192, 206, 218, 225, 231, 240, 240, 257, 266, 271, 274, 277, 281, 290, 292, 298, 309, 318, 322, 326, 338, 348, 352], "q = (1/2, 1/2, 0)": [72, 89, 90, 97, 107, 113, 128, 137, 140, 141, 148, 154, 158, 166, 170, 175, 202, 216, 224, 232, 234, 245, 251, 260, 263, 273, 278, 280, 287, 289, 294, 306, 311, 311, 313, 322, 326, 353, 357], "q = (1/2, 1/2, 1/2)": [73, 81, 92, 96, 114, 120, 123, 126, 141, 146, 147, 151, 154, 160, 176, 192, 213, 218, 221, 234, 236, 242, 254, 255, 265, 272, 278, 281, 286, 291, 296, 303, 312, 316, 317, 322, 325, 350, 352]}, "dispersion_cm-1": {"(ζ, 0, 0)": {"ζ = 0": [0, 0, 0, 75, 114, 118, 120, 128, 130, 133, 133, 137, 164, 173, 177, 194, 194, 218, 222, 225, 226, 237, 245, 246, 255, 268, 269, 271, 281, 290, 292, 297, 307, 325, 332, 333, 350, 356, 362], "ζ = 1/2*": [53, 58, 75, 84, 97, 108, 124, 124, 133, 135, 137, 149, 160, 163, 176, 193, 206, 210, 217, 218, 218, 232, 251, 255, 262, 268, 274, 274, 285, 286, 288, 299, 303, 317, 327, 331, 345, 355, 362], "ζ = 1": [63, 87, 99, 103, 104, 118, 121, 128, 130, 132, 143, 154, 156, 174, 183, 184, 192, 206, 218, 225, 231, 240, 240, 257, 266, 271, 274, 277, 281, 290, 292, 298, 309, 318, 322, 326, 338, 348, 352]}, "(0, ζ, 0)": {"ζ = 0": [0, 0, 0, 75, 114, 118, 120, 128, 130, 133, 133, 137, 164, 173, 177, 194, 194, 218, 222, 225, 226, 237, 245, 246, 255, 268, 269, 271, 281, 290, 292, 297, 307, 325, 332, 333, 350, 356, 362], "ζ = 1/2*": [64, 80, 97, 100, 115, 118, 128, 130, 133, 143, 147, 157, 159, 165, 171, 202, 211, 212, 218, 224, 229, 247, 251, 266, 267, 274, 279, 282, 290, 290, 296, 303, 304, 312, 318, 322, 323, 350, 353], "ζ = 1": [63, 87, 99, 103, 104, 118, 121, 128, 130, 132, 143, 154, 156, 174, 183, 184, 192, 206, 218, 225, 231, 240, 240, 257, 266, 271, 274, 277, 281, 290, 292, 298, 309, 318, 322, 326, 338, 348, 352]}, "(0, 0, ζ)": {"ζ = 0": [0, 0, 0, 75, 114, 118, 120, 128, 130, 133, 133, 137, 164, 173, 177, 194, 194, 218, 222, 225, 226, 237, 245, 246, 255, 268, 269, 271, 281, 290, 292, 297, 307, 325, 332, 333, 350, 356, 362], "ζ = 1/4*": [34, 39, 72, 82, 103, 116, 119, 119, 129, 133, 136, 139, 170, 170, 175, 200, 209, 212, 217, 217, 224, 231, 249, 250, 265, 268, 271, 274, 282, 290, 298, 300, 306, 321, 329, 331, 343, 355, 359], "ζ = 1/2": [39, 46, 90, 101, 104, 107, 116, 122, 132, 138, 142, 144, 160, 162, 185, 191, 207, 215, 215, 219, 221, 242, 249, 255, 258, 264, 273, 277, 277, 298, 304, 306, 314, 318, 323, 327, 335, 354, 356]}}, "density_of_states": {"bin_width_cm-1": 20, "percent_of_modes": [0, 0, 1, 3, 5, 7, 10, 5, 6, 3, 6, 7, 6, 10, 9, 7, 6, 6, 1]}, "mean_frequency_cm-1": 217, "mean_frequency_by_element_cm-1": {"Co": 142, "Mn": 192, "Ti": 178, "S": 242}, "debye_temperature_of_the_mean_frequency_K": 416, "widest_gap_cm-1": 0, "zero_point_energy_meV_per_atom": 40.3, "vibrational_free_energy_meV_per_atom": {"50 K": 40, "100 K": 38, "200 K": 24, "298 K": 0, "600 K": -115, "1000 K": -325}, "vibrational_entropy_J_per_K_mol_atoms": {"50 K": 1.9, "100 K": 7.5, "200 K": 18.9, "298 K": 27.5, "600 K": 44.0, "1000 K": 56.6}, "isochoric_heat_capacity_J_per_K_mol_atoms": {"50 K": 4.4, "100 K": 12.3, "200 K": 20.1, "298 K": 22.5, "600 K": 24.3, "1000 K": 24.7}, "isochoric_specific_heat_at_298_K_J_per_g_K": 0.563, "mean_on_site_force_constant_N_per_m": {"Co": 78, "Mn": 142, "Ti": 115, "S": 121}, "rms_displacement_along_one_axis_at_298_K_Å": {"Co": 0.096, "Mn": 0.087, "Ti": 0.108, "S": 0.09}, "rms_displacement_along_one_axis_at_0_K_Å": {"Co": 0.048, "Mn": 0.045, "Ti": 0.051, "S": 0.051}, "rms_displacement_by_axis_at_298_K_Å": {"Co": {"a": 0.1, "b": 0.089, "c": 0.097}, "Mn": {"a": 0.096, "b": 0.08, "c": 0.088}, "Ti": {"a": 0.11, "b": 0.11, "c": 0.104}, "S": {"a": 0.092, "b": 0.086, "c": 0.088}}}, "ground_state": {"method": "r²SCAN", "program": "dft", "energy_above_hull_meV_per_atom": 60, "magnetic_order": "ferromagnetic"}, "notes_on_the_results": {"notes": ["The zone's boundary is listed only where a wave doubles the cell. The softest mode there has 78% of its kinetic energy on Ti and 14% on S, and moves the atoms mostly along b. Ti moves furthest.", "The spectrum has no gap wider than 6 cm⁻¹.", "The forces are those of its calculated ferromagnetic order at 0 K."]}, "run_times": {"this_property": ["r²SCAN single point, 119 runs (spin-polarised): from 25 s (13 atoms, 6×6×6 k-mesh) to 4.3 min (26 atoms, 256 k-points) on 16 vCPUs, summing to 3.4 h.", "phonopy, phonon spectrum and thermal properties from given force constants (13 atoms): 2 s on 4 vCPUs (AMD EPYC).", "phonopy, phonon density of states from given force constants (13 atoms): 2 s on 4 vCPUs (AMD EPYC).", "phonopy, phonon dispersion from given force constants (13 atoms): 2 s on 4 vCPUs (AMD EPYC).", "Together these used 55 vCPU-hours."]}}